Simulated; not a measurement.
{"formula": "Sr2Ag3In4Al", "space_group": "P-4m2", "property": "plasma frequency and Fermi velocity", "method": {"name": "r²SCAN", "program": "The DFT code and BoltzTraP2 26.3.1", "known_error": "In our tests on 28 metals, its plasma frequencies missed the measured ones by 13% in the median and were mostly too high, most of all in the magnets Fe and FeSn, at 1.7 and 2.6 times the measured."}, "notes": ["BoltzTraP2 interpolated the bands from 544 irreducible k-points. The sums over the Fermi surface are at 300 K, without spin–orbit coupling. The plasma frequency is Drude's, unscreened. All electrons are taken to have one mean free path λ, which isn't calculated. Correlations that make electrons heavier are left out."], "structure": {"cell": {"a": 4.585, "c": 11.988}, "sites": [["Sr", "2g", 0, 0.5, 0.2483], ["Ag", "1a", 0, 0, 0], ["Ag", "2g", 0, 0.5, 0.6393], ["In", "1c", 0.5, 0.5, 0.5], ["In", "1d", 0, 0, 0.5], ["In", "2g", 0, 0.5, 0.8672], ["Al", "1b", 0.5, 0.5, 0]], "relaxed_in": "r²SCAN", "starting_structure": "a calculated one from the Alexandria database"}, "values": {"plasma_frequency_eV": 5.2, "rms_fermi_velocity_1e5_m_per_s": 7.87, "resistivity_times_mean_free_path_1e-16_ohm_m2": 14.7, "lowest_plasma_frequency_eV": 4.21, "highest_plasma_frequency_eV": 5.63, "resistivity_times_mean_free_path_along_best_axis_1e-16_ohm_m2": 12.3, "resistivity_times_mean_free_path_along_worst_axis_1e-16_ohm_m2": 24.1}, "ground_state": {"method": "r²SCAN", "program": "dft", "energy_above_hull_meV_per_atom": 53, "magnetic_order": "none"}, "notes_on_the_results": {"notes": ["The plasma frequency is 5.63 eV in the ab plane and 4.21 along c, with a root mean square of 5.20. On their own k-mesh, these sums have 0.42 states per eV and atom at the Fermi level.", "The resistivity times λ is 12.3 × 10⁻¹⁶ Ω m² in the ab plane and 24.1 along c, with a harmonic mean of 14.7."]}, "run_times": {"this_property": ["r²SCAN single point with band energies (10 atoms, 196 k-points, bands at 40 k-points): 30 s on 4 vCPUs (AMD EPYC).", "r²SCAN single point with band energies, 6 runs (10 atoms, 196 k-points): from 14 s (bands at 92 k-points) to 39 s (bands at 320 k-points) on 16 vCPUs (AMD EPYC), summing to 2.9 min.", "BoltzTraP2, band interpolation and Boltzmann transport, 4 runs (10 atoms, 7 bands): from 7 s (40 irreducible k-points) to 10 s (216 irreducible k-points) on 4 vCPUs (AMD EPYC), summing to 32 s.", "Together these used 50 vCPU-minutes."]}}